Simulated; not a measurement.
{"layers_of": "hfac", "formula": "C5HO2F6", "series": "Only the coverage changes.", "abbreviations": {"hfac": "hexafluoroacetylacetonate, C5HO2F6"}, "face": "Ir(100)", "about": "Part of a network of reactions for the thermal atomic layer deposition of Ir on itself. The slab was cut from the crystal at rev-vdW-DF2's lattice (a = 3.859 Å), and is 7.7 Å thick, with its lowest 60% of atoms held. In rev-vdW-DF2 its surface energy is 22% above that of the lowest face that was tried, (111). In rev-vdW-DF2's tests of this slab with Cl, CO and an adatom, a finer k-mesh than the energies' moved an energy of adsorption by up to 0.009 eV (0.5%), a wider cell (where the site was the same) by 0.02 eV (0.9%), and more held layers by 0.06 eV (3.3%), where the percentages are of those energies' mean size. This face is as it was cut. A real clean Ir(100) takes on a denser, nearly hexagonal top layer, which many adsorbates undo, and which wasn't calculated.", "method": "Plane-wave PAW DFT in our DFT code. rev-vdW-DF2 made the structures and vibrations, from starts that learned potentials proposed, and r²SCAN+rVV10, optB88-vdW and RPBE are single points on those structures. optB88-vdW is close kin to rev-vdW-DF2, so their agreement shows little. RPBE has no dispersion, so it binds large fragments too weakly, to the slab and to each other. A star marks what is adsorbed. Energies are electronic, with no zero-point energy unless they say so. PET-MAD ran with D3 dispersion. The slab is Ir125, with its lowest 75 atoms held, in a cell of 1.86 nm² by 27.5 Å, with a dipole correction. Its k-mesh is 2×2 shifted for structures and 3×3 shifted for energies, which are extrapolated from a Gaussian smearing of 0.2 eV. Each energy had a search for lower electronic states. rev-vdW-DF2's also tested for a magnet, and the other methods have spin only where it found one. Each layer is the lowest that was found with every copy whole and touching the slab, and with no atom of the slab over about 1.8 Å from its site. It has to repeat with the cell, so an order that doesn't fit is missed. Copies may not come within bonding distance, of about 1.25 single bonds, except by metal, Si or B atoms, or as bare P. Nothing here tests a layer against breaking up, or against a compound of the film. The cell holds only a few copies, and some counts can't pack evenly in it. So where the binding jumps, and by how much, depends on the cell as well as on the ligand. ", "known_errors": ["Against 9 binding energies of H, O and small molecules on Ru, Rh and Ir, derived from measurements, the mean absolute error was 0.33 eV (29% of the mean size) in rev-vdW-DF2, 0.49 (43%) in r²SCAN+rVV10, 0.33 (29%) in optB88-vdW and 0.29 (25%) in RPBE. In rev-vdW-DF2, all of them were too strong. RPBE's error is mostly that of NH₃ and two alkanes, which it binds too weakly or not at all. In rev-vdW-DF2, 7 differences between them of over 0.2 eV (0.61 on average) were 25% off, and 100% had the right sign. So rev-vdW-DF2 missed our pass mark (0.2 eV and 25%, with differences under 50% off and 85% right in sign). Trends between faces are barely tested. No measured case had a halogen, a precursor or a large ligand, or was on Mo or a compound.", "Against the 7 densest layers seen in vacuum on Ru and Rh, the mean absolute error was 0.10 of a layer (17% of the mean size) in rev-vdW-DF2, 0.14 (23%) in r²SCAN+rVV10, 0.10 (17%) in optB88-vdW and 0.08 (14%) in RPBE. Ours end where one more molecule binds by under 30 kT, partly at assumed temperatures, and Cl's and Br's were 56% and 31% too dense in rev-vdW-DF2, though slow sticking may limit the measured ones. Against 2 measured falls of binding with coverage on Ru, the mean absolute error was 0.18 eV (41% of the mean size) in rev-vdW-DF2, 0.15 (34%) in r²SCAN+rVV10, 0.18 (40%) in optB88-vdW and 0.07 (16%) in RPBE. So rev-vdW-DF2 met our pass mark (20% in the layers, and 0.2 eV and 50% in the falls). No measured case was of a large ligand, or on Mo or a compound.", "For 42 random fragments and faces, a search twice as long from another seed differed by 0.010 eV a copy on average over 216 counts (4% of their mean change with coverage), and 0.24 at worst, where no atom of the slab had moved by over 0.8 Å. Where one had, it was 0.037 eV a copy on average over 69 counts (11% of their mean change with coverage), and 0.23 at worst.", "In 54 random cases with no spin in the narrower cells, VASP's r²SCAN+rVV10 gave the changes in a copy's mean energy with coverage within 0.011 eV of this program's on average (2.4% of their mean size), and 0.05 eV at worst."], "search": "At each count the learned potential PET-MAD began 48 to 96 relaxations, of ordered and random arrangements and of changes to the lowest. Another learned potential also ranked the lowest, with short anneals. DFT relaxed up to 4 of each count, and a lower one may exist.", "reaction": "2 H2O(g) + 5 CH4(g) + 6 HF(g) → hfac* + 14.5 H2(g)", "how_to_read": "A further copy's energy is the mean for those added since the row before. Structures have z from the clean slab's highest atom, and leave out H. Distances between copies leave out H.", "clean_face_in_rev-vdW-DF2": {"sides_Å": [[13.64, 0.0], [0.0, 13.64]], "repeats_of_its_smallest_cell": 25, "work_function_eV": 5.81, "highest_atoms_Å": "Ir 1.36 1.36 -1.82; Ir 1.36 4.09 -1.82; Ir 1.36 6.82 -1.82; Ir 1.36 9.55 -1.82; Ir 1.36 12.28 -1.82; Ir 4.09 1.36 -1.82; Ir 4.09 4.09 -1.82; Ir 4.09 6.82 -1.82; Ir 4.09 9.55 -1.82; Ir 4.09 12.28 -1.82; Ir 6.82 1.36 -1.82; Ir 6.82 4.09 -1.82; Ir 6.82 6.82 -1.82; Ir 6.82 9.55 -1.82; Ir 6.82 12.28 -1.82; Ir 9.55 1.36 -1.82; Ir 9.55 4.09 -1.82; Ir 9.55 6.82 -1.82; Ir 9.55 9.55 -1.82; Ir 9.55 12.28 -1.82; Ir 12.28 1.36 -1.82; Ir 12.28 4.09 -1.82; Ir 12.28 6.82 -1.82; Ir 12.28 9.55 -1.82; Ir 12.28 12.28 -1.82; Ir 0.00 0.00 0.00; Ir 0.00 2.73 0.00; Ir 0.00 5.46 0.00; Ir 0.00 8.19 0.00; Ir 0.00 10.91 0.00; Ir 2.73 0.00 0.00; Ir 2.73 2.73 0.00; Ir 2.73 5.46 0.00; Ir 2.73 8.19 0.00; Ir 2.73 10.91 0.00; Ir 5.46 0.00 0.00; Ir 5.46 2.73 0.00; Ir 5.46 5.46 0.00; Ir 5.46 8.19 0.00; Ir 5.46 10.91 0.00; Ir 8.19 0.00 0.00; Ir 8.19 2.73 0.00; Ir 8.19 5.46 0.00; Ir 8.19 8.19 0.00; Ir 8.19 10.91 0.00; Ir 10.91 0.00 0.00; Ir 10.91 2.73 0.00; Ir 10.91 5.46 0.00; Ir 10.91 8.19 0.00; Ir 10.91 10.91 0.00"}, "layers": [{"copies": 1, "per_nm²": 0.5, "each_further_copy_eV": {"rev-vdW-DF2": 7.82, "r²SCAN+rVV10": 8.08, "optB88-vdW": 7.58, "RPBE": 11.25, "range": "3.67 eV, 42% of their mean size (0.50 eV without RPBE)", "signs": "agree"}, "in_rev-vdW-DF2": {"copies_by_their_bonds": {"C to 1 Ir (×2); C to 2 Ir; O to 1 Ir (×2)": 1}, "bonds_to_the_slab_Å": {"C–Ir": "2.13 to 2.37", "O–Ir": "2.00"}, "mean_bader_charge_e": -1.02, "work_function_eV": 6.01, "largest_move_of_a_slab_atom_Å": 0.12, "structure_Å": "O 8.19 0.55 1.99; C 8.13 1.90 2.05; C 6.82 2.59 1.98; C 5.52 1.90 2.05; O 5.45 0.55 1.99; C 4.58 2.44 3.14; F 3.30 2.01 2.96; F 4.56 3.79 3.19; F 4.99 1.99 4.35; C 9.07 2.44 3.14; F 8.66 1.99 4.35; F 9.08 3.79 3.19; F 10.34 2.01 2.96"}}, {"copies": 2, "per_nm²": 1.1, "each_further_copy_eV": {"rev-vdW-DF2": 7.75, "r²SCAN+rVV10": 7.99, "optB88-vdW": 7.49, "RPBE": 11.29, "range": "3.80 eV, 44% of their mean size (0.50 eV without RPBE)", "signs": "agree"}, "mean_of_all_copies_eV": {"rev-vdW-DF2": 7.79, "r²SCAN+rVV10": 8.04, "optB88-vdW": 7.53, "RPBE": 11.27}, "in_rev-vdW-DF2": {"copies_by_their_bonds": {"C to 1 Ir (×2); C to 2 Ir; O to 1 Ir (×2)": 2}, "bonds_to_the_slab_Å": {"C–Ir": "2.12 to 2.41", "O–Ir": "2.00 to 2.01"}, "to_the_nearest_other_copy_Å": "2.83", "mean_bader_charge_e": -0.99, "work_function_eV": 6.16, "largest_move_of_a_slab_atom_Å": 0.13, "structure_Å": "O 2.73 8.75 1.99; C 2.64 10.10 2.04; C 1.31 10.77 1.99; C 0.03 10.03 2.06; O 0.01 8.68 1.99; C -0.94 10.52 3.15; F -2.19 10.05 2.94; F -1.00 11.86 3.21; F -0.53 10.07 4.35; C 3.57 10.66 3.13; F 3.17 10.21 4.34; F 3.55 12.02 3.17; F 4.85 10.26 2.95; O 13.67 0.55 1.99; C 13.60 1.90 2.05; C 12.29 2.59 1.99; C 10.99 1.89 2.04; O 10.93 0.54 1.99; C 10.04 2.43 3.14; F 8.77 2.01 2.95; F 10.03 3.78 3.19; F 10.45 1.98 4.34; C 14.54 2.45 3.14; F 14.14 2.00 4.35; F 14.55 3.80 3.19; F 15.81 2.02 2.95"}}, {"copies": 3, "per_nm²": 1.6, "each_further_copy_eV": {"rev-vdW-DF2": 7.78, "r²SCAN+rVV10": 7.97, "optB88-vdW": 7.48, "RPBE": 11.52, "range": "4.04 eV, 47% of their mean size (0.49 eV without RPBE)", "signs": "agree"}, "mean_of_all_copies_eV": {"rev-vdW-DF2": 7.78, "r²SCAN+rVV10": 8.01, "optB88-vdW": 7.52, "RPBE": 11.35}, "in_rev-vdW-DF2": {"copies_by_their_bonds": {"C to 1 Ir (×2); C to 2 Ir; O to 1 Ir (×2)": 3}, "bonds_to_the_slab_Å": {"C–Ir": "2.12 to 2.39", "O–Ir": "2.00 to 2.01"}, "to_the_nearest_other_copy_Å": "2.62 to 2.73", "mean_bader_charge_e": -0.97, "work_function_eV": 6.26, "largest_move_of_a_slab_atom_Å": 0.12, "structure_Å": "O 13.65 0.56 1.98; C 13.60 1.91 2.04; C 12.30 2.62 1.98; C 11.00 1.93 2.04; O 10.93 0.58 1.98; C 10.05 2.46 3.13; F 8.78 2.04 2.94; F 10.04 3.81 3.18; F 10.45 2.00 4.33; C 14.56 2.44 3.12; F 14.17 1.98 4.34; F 14.58 3.79 3.18; F 15.83 2.01 2.92; O 7.64 5.40 1.99; C 6.29 5.47 2.04; C 5.58 6.77 1.97; C 6.28 8.07 2.04; O 7.63 8.12 1.96; C 5.76 9.00 3.16; F 6.03 10.30 2.91; F 4.43 8.87 3.33; F 6.36 8.67 4.32; C 5.74 4.51 3.12; F 6.21 4.89 4.33; F 4.38 4.53 3.18; F 6.12 3.24 2.91; O 13.64 8.70 1.99; C 13.60 10.05 2.05; C 12.31 10.78 1.96; C 11.00 10.09 2.05; O 10.92 8.74 1.99; C 10.10 10.64 3.18; F 8.79 10.39 2.95; F 10.24 11.97 3.35; F 10.43 10.03 4.34; C 14.55 10.57 3.15; F 14.15 10.08 4.34; F 14.56 11.91 3.23; F 15.82 10.15 2.94"}}, {"copies": 4, "per_nm²": 2.1, "each_further_copy_eV": {"rev-vdW-DF2": 8.64, "r²SCAN+rVV10": 8.83, "optB88-vdW": 8.27, "RPBE": 12.88, "range": "4.61 eV, 48% of their mean size (0.56 eV without RPBE)", "signs": "agree"}, "mean_of_all_copies_eV": {"rev-vdW-DF2": 8.0, "r²SCAN+rVV10": 8.22, "optB88-vdW": 7.7, "RPBE": 11.73}, "in_rev-vdW-DF2": {"copies_by_their_bonds": {"C to 1 Ir (×3); O to 2 Ir (×2)": 2, "C to 1 Ir (×2); O to 1 Ir (×2)": 1, "C to 1 Ir (×2); C to 2 Ir; O to 1 Ir (×2)": 1}, "bonds_to_the_slab_Å": {"C–Ir": "2.08 to 2.43", "O–Ir": "2.00 to 2.19"}, "to_the_nearest_other_copy_Å": "2.76 to 2.93", "mean_bader_charge_e": -1.04, "work_function_eV": 6.26, "largest_move_of_a_slab_atom_Å": 0.22, "structure_Å": "O 8.42 12.97 1.95; C 8.68 11.63 1.95; C 10.20 11.25 2.05; C 10.98 12.32 2.65; O 11.22 13.42 2.10; C 11.54 12.23 4.10; F 12.85 12.52 4.11; F 11.36 11.01 4.63; F 10.90 13.13 4.87; C 7.90 10.97 3.11; F 8.09 9.63 3.15; F 8.32 11.47 4.29; F 6.58 11.20 3.02; O 13.21 4.09 1.58; C 11.88 3.72 1.88; C 10.90 4.89 1.93; C 9.44 4.50 1.85; O 9.37 3.11 1.57; C 8.63 4.87 3.11; F 8.61 6.22 3.26; F 9.18 4.35 4.22; F 7.35 4.44 3.05; C 12.02 2.89 3.19; F 12.98 1.94 3.08; F 10.88 2.29 3.57; F 12.39 3.74 4.19; O 4.10 5.01 1.58; C 3.71 3.68 1.87; C 4.86 2.68 1.93; C 4.43 1.23 1.86; O 3.05 1.21 1.55; C 4.72 0.42 3.13; F 4.25 -0.84 3.05; F 6.05 0.39 3.36; F 4.14 1.00 4.21; C 2.85 3.84 3.16; F 1.98 4.87 3.06; F 2.14 2.74 3.47; F 3.68 4.11 4.20; O -0.02 10.31 2.01; C 0.12 8.96 2.04; C 1.47 8.33 1.97; C 2.73 9.08 2.06; O 2.75 10.43 1.99; C 3.70 8.58 3.15; F 4.98 8.96 2.89; F 3.69 7.24 3.28; F 3.35 9.13 4.33; C -0.74 8.33 3.16; F -0.38 8.85 4.35; F -0.57 6.98 3.23; F -2.07 8.55 2.99"}}, {"copies": 5, "per_nm²": 2.7, "each_further_copy_eV": {"rev-vdW-DF2": 10.02, "r²SCAN+rVV10": 10.52, "optB88-vdW": 9.38, "RPBE": 13.56, "range": "4.18 eV, 38% of their mean size (1.14 eV without RPBE)", "signs": "agree"}, "mean_of_all_copies_eV": {"rev-vdW-DF2": 8.4, "r²SCAN+rVV10": 8.68, "optB88-vdW": 8.04, "RPBE": 12.1}, "in_rev-vdW-DF2": {"copies_by_their_bonds": {"C to 1 Ir (×2); O to 1 Ir; O to 2 Ir": 3, "C to 1 Ir (×2); O to 1 Ir (×2)": 2}, "bonds_to_the_slab_Å": {"C–Ir": "2.08 to 2.18", "O–Ir": "2.00 to 2.23"}, "to_the_nearest_other_copy_Å": "2.57 to 2.72", "mean_bader_charge_e": -0.82, "work_function_eV": 6.04, "largest_move_of_a_slab_atom_Å": 0.29, "structure_Å": "O 4.06 2.22 1.58; C 4.29 0.86 1.93; C 2.90 0.18 2.03; C 2.71 -1.12 2.71; O 2.73 -2.25 2.17; C 2.31 -1.15 4.23; F 3.27 -1.71 4.98; F 2.07 0.09 4.68; F 1.20 -1.88 4.39; C 5.02 0.92 3.30; F 6.25 1.44 3.24; F 4.30 1.66 4.17; F 5.13 -0.33 3.83; O 6.83 3.34 1.60; C 6.63 4.73 1.85; C 8.04 5.35 2.02; C 8.31 6.64 2.65; O 8.22 7.77 2.13; C 9.00 6.67 4.04; F 8.52 7.66 4.81; F 8.88 5.51 4.71; F 10.32 6.90 3.84; C 5.86 4.83 3.19; F 4.65 4.28 3.16; F 6.56 4.23 4.18; F 5.72 6.14 3.54; O 12.99 2.51 1.97; C 11.64 2.27 1.95; C 11.22 0.75 2.04; C 12.25 -0.03 2.69; O 13.38 -0.26 2.19; C 12.02 -0.54 4.14; F 12.10 -1.88 4.18; F 10.82 -0.18 4.61; F 12.96 -0.01 4.96; C 11.02 3.03 3.14; F 9.69 2.80 3.26; F 11.60 2.66 4.30; F 11.19 4.37 3.02; O 2.05 7.97 1.95; C 0.70 7.72 1.94; C 0.30 6.21 2.07; C 1.36 5.39 2.64; O 2.48 5.21 2.10; C 1.24 4.74 4.03; F 1.56 3.43 3.97; F -0.01 4.85 4.53; F 2.09 5.34 4.88; C 0.05 8.55 3.06; F -1.29 8.38 3.11; F 0.55 8.17 4.26; F 0.29 9.86 2.90; O 7.02 13.05 1.64; C 7.25 11.65 1.85; C 5.88 10.97 2.04; C 5.69 9.65 2.68; O 5.58 8.55 2.12; C 5.35 9.56 4.20; F 5.98 8.54 4.78; F 5.67 10.69 4.85; F 4.02 9.36 4.31; C 8.19 11.53 3.07; F 9.46 11.91 2.78; F 7.78 12.30 4.10; F 8.24 10.25 3.50"}}, {"copies": 6, "per_nm²": 3.2, "each_further_copy_eV": {"rev-vdW-DF2": 11.8, "r²SCAN+rVV10": 12.12, "optB88-vdW": 11.15, "RPBE": 15.72, "range": "4.57 eV, 36% of their mean size (0.97 eV without RPBE)", "signs": "agree"}, "mean_of_all_copies_eV": {"rev-vdW-DF2": 8.97, "r²SCAN+rVV10": 9.25, "optB88-vdW": 8.56, "RPBE": 12.7}, "in_rev-vdW-DF2": {"copies_by_their_bonds": {"C to 1 Ir (×2); O to 1 Ir (×2)": 3, "C to 1 Ir (×2); O to 1 Ir; O to 2 Ir": 2, "O to 1 Ir": 1}, "bonds_to_the_slab_Å": {"C–Ir": "2.08 to 2.18", "O–Ir": "2.00 to 2.23"}, "to_the_nearest_other_copy_Å": "2.42 to 2.55", "mean_bader_charge_e": -0.74, "work_function_eV": 6.52, "largest_move_of_a_slab_atom_Å": 0.21, "structure_Å": "O 1.81 8.08 1.93; C 0.49 7.73 1.90; C 0.24 6.18 2.02; C 1.43 5.66 2.70; O 2.50 5.40 2.12; C 1.52 5.70 4.25; F 2.25 4.69 4.74; F 0.28 5.65 4.78; F 2.11 6.84 4.62; C -0.41 8.48 2.91; F -1.66 7.96 2.90; F 0.05 8.40 4.18; F -0.55 9.79 2.63; O 2.24 2.63 2.17; C 2.39 2.09 3.36; C 1.37 2.07 4.27; C 1.50 1.68 5.68; O 2.32 0.94 6.18; C 0.42 2.28 6.66; F -0.05 3.48 6.25; F 0.95 2.44 7.88; F -0.65 1.44 6.76; C 3.82 1.75 3.81; F 4.18 2.54 4.85; F 4.01 0.48 4.17; F 4.68 2.01 2.79; O 6.78 3.30 1.60; C 6.61 4.70 1.85; C 8.01 5.32 2.00; C 8.21 6.61 2.68; O 8.11 7.74 2.17; C 8.80 6.61 4.13; F 8.29 7.58 4.88; F 8.60 5.43 4.75; F 10.13 6.81 4.03; C 5.84 4.86 3.18; F 4.55 4.54 3.09; F 6.40 4.11 4.15; F 5.90 6.16 3.59; O 13.03 2.77 1.94; C 11.69 2.45 1.96; C 11.40 0.94 2.12; C 12.50 0.19 2.69; O 13.60 0.01 2.12; C 12.36 -0.48 4.09; F 12.06 -1.79 3.92; F 11.38 0.09 4.80; F 13.51 -0.42 4.78; C 11.04 3.22 3.12; F 9.72 2.90 3.27; F 11.65 2.93 4.29; F 11.12 4.56 2.96; O 10.43 12.07 1.60; C 9.03 11.85 1.83; C 8.39 13.24 2.00; C 7.13 13.48 2.70; O 6.00 13.55 2.18; C 7.19 13.84 4.23; F 6.57 12.88 4.93; F 8.46 13.94 4.66; F 6.61 15.02 4.47; C 8.94 10.94 3.07; F 9.67 9.82 2.94; F 9.35 11.56 4.19; F 7.63 10.60 3.26; O 3.25 12.92 1.90; C 3.26 11.54 1.99; C 4.71 10.91 2.09; C 4.86 9.58 2.71; O 5.03 8.50 2.11; C 5.00 9.40 4.26; F 4.11 8.52 4.73; F 4.86 10.57 4.91; F 6.22 8.91 4.53; C 2.35 11.24 3.19; F 1.08 11.56 2.91; F 2.70 11.95 4.27; F 2.38 9.93 3.54"}}, {"copies": 7, "per_nm²": 3.8, "each_further_copy_eV": {"rev-vdW-DF2": 13.38, "r²SCAN+rVV10": 12.79, "optB88-vdW": 12.89, "RPBE": 19.99, "range": "7.20 eV, 49% of their mean size (0.59 eV without RPBE)", "signs": "agree"}, "mean_of_all_copies_eV": {"rev-vdW-DF2": 9.6, "r²SCAN+rVV10": 9.76, "optB88-vdW": 9.18, "RPBE": 13.74}, "in_rev-vdW-DF2": {"copies_by_their_bonds": {"C to 1 Ir (×2); O to 2 Ir": 3, "C to 1 Ir (×2); O to 1 Ir; O to 2 Ir": 3, "O to 2 Ir": 1}, "bonds_to_the_slab_Å": {"C–Ir": "2.10 to 2.20", "O–Ir": "2.06 to 2.25"}, "to_the_nearest_other_copy_Å": "2.20 to 2.45", "mean_bader_charge_e": -0.75, "work_function_eV": 6.43, "largest_move_of_a_slab_atom_Å": 0.25, "structure_Å": "O 10.38 9.40 1.56; C 8.99 9.25 1.83; C 8.41 10.61 2.13; C 7.28 10.75 3.12; O 6.13 10.90 2.78; C 7.48 10.72 4.71; F 6.67 11.59 5.31; F 7.14 9.50 5.19; F 8.74 10.98 5.09; C 8.81 8.27 2.97; F 9.38 7.12 2.65; F 9.32 8.66 4.14; F 7.48 8.02 3.16; O 4.95 1.30 1.63; C 4.67 1.40 2.94; C 4.35 2.55 3.58; C 4.12 2.82 5.01; O 3.25 3.57 5.38; C 5.10 2.33 6.14; F 5.66 3.44 6.68; F 6.11 1.53 5.73; F 4.42 1.69 7.11; C 4.76 0.05 3.61; F 6.04 -0.34 3.71; F 4.21 0.02 4.84; F 4.11 -0.87 2.86; O 3.99 10.58 1.47; C 3.67 9.27 1.88; C 4.92 8.40 2.04; C 4.84 7.09 2.73; O 4.92 6.00 2.15; C 4.92 6.89 4.28; F 3.87 6.21 4.73; F 5.02 8.05 4.94; F 6.02 6.15 4.55; C 2.95 9.53 3.22; F 1.79 10.21 3.06; F 3.71 10.24 4.06; F 2.66 8.36 3.84; O 13.20 12.20 1.53; C 11.84 11.96 1.90; C 11.12 13.29 2.06; C 9.82 13.42 2.76; O 8.71 13.47 2.20; C 9.80 13.69 4.32; F 10.55 12.80 4.99; F 10.32 14.89 4.60; F 8.54 13.65 4.78; C 12.01 11.05 3.15; F 12.68 9.93 2.76; F 12.74 11.58 4.14; F 10.84 10.69 3.68; O 16.04 6.72 1.49; C 14.68 6.44 1.82; C 13.95 7.73 2.09; C 12.78 7.57 3.02; O 11.71 7.16 2.65; C 12.89 7.91 4.57; F 12.92 6.79 5.31; F 13.96 8.66 4.89; F 11.79 8.59 4.95; C 14.76 5.53 3.04; F 15.72 4.59 2.91; F 15.04 6.19 4.17; F 13.54 4.96 3.20; O 6.10 3.92 1.61; C 7.48 3.68 1.79; C 8.18 4.99 2.04; C 9.50 4.93 2.74; O 10.59 4.90 2.17; C 9.56 5.10 4.33; F 9.63 3.95 5.01; F 8.46 5.76 4.76; F 10.62 5.83 4.66; C 7.69 2.78 2.98; F 7.13 1.58 2.91; F 7.27 3.37 4.12; F 9.03 2.57 3.07; O 15.99 1.30 1.48; C 14.64 1.06 1.87; C 13.97 2.41 2.08; C 12.79 2.53 2.99; O 11.63 2.56 2.60; C 13.01 2.79 4.57; F 12.70 1.73 5.33; F 14.29 3.11 4.83; F 12.22 3.79 4.96; C 14.74 0.25 3.16; F 15.26 -0.97 3.02; F 15.50 0.91 4.07; F 13.51 0.14 3.71"}}], "denser_layers": "The search stopped once further copies bound over 3.5 eV more weakly than a lone one on PET-MAD. Beyond 5 in the cell further copies bind over 3.5 eV more weakly than a lone one in rev-vdW-DF2, so those rows are forced packings. A real layer may saturate well before that.", "whether_the_methods_agree_on_further_copies": {"margin_eV": 0.05, "on_each_member's_sign": {"agree": 7, "disagree": 0}, "on_each_pair's_order": {"agree": 18, "disagree": 1, "too_close_to_tell": 2}}, "run_times": ["a search for a fragment's layers with the learned potential PET-MAD (223 atoms): 6,450 s on 16 vCPUs (Intel Xeon).", "anneals by molecular dynamics, and relaxations with a learned potential, and not DFT, 7 runs (139 to 223 atoms): 93 to 208 s each on one shared H100.", "relaxations with a learned potential, and not DFT, 7 runs (139 to 223 atoms): 2 to 5 s each on one shared H100.", "rev-vdW-DF2 relaxation of a slab in our DFT code, 29 runs (125 to 223 atoms): 130 to 1,957 s each on 16 vCPUs (AMD EPYC, Intel Xeon).", "a run of our DFT code that needed more memory, 6 runs (125 to 195 atoms): 310 to 750 s each on 16 vCPUs (AMD EPYC, Intel Xeon).", "rev-vdW-DF2 single point on a slab in our DFT code, with a search for lower electronic states, 8 runs (125 to 223 atoms): 532 to 1,989 s each on 32 vCPUs (AMD EPYC, Intel Xeon).", "r²SCAN+rVV10 single point on a slab in our DFT code, with a search for lower electronic states, 6 runs (125 to 195 atoms): 524 to 2,983 s each on 16 vCPUs (AMD EPYC, Intel Xeon).", "optB88-vdW single point on a slab in our DFT code, with a search for lower electronic states, 6 runs (125 to 195 atoms): 178 to 735 s each on 16 vCPUs (AMD EPYC, Intel Xeon).", "RPBE single point on a slab in our DFT code, with a search for lower electronic states, 6 runs (125 to 195 atoms): 165 to 548 s each on 16 vCPUs (AMD EPYC, Intel Xeon).", "rev-vdW-DF2 single point on a slab in our DFT code, with a search for lower electronic states (125 atoms): 92 s on 16 vCPUs (AMD EPYC).", "r²SCAN+rVV10 single point on a slab in our DFT code, with a search for lower electronic states, 2 runs (209 to 223 atoms): 422 to 515 s each on 32 vCPUs (AMD EPYC).", "optB88-vdW single point on a slab in our DFT code, with a search for lower electronic states, 2 runs (209 to 223 atoms): 140 to 184 s each on 32 vCPUs (AMD EPYC).", "RPBE single point on a slab in our DFT code, with a search for lower electronic states, 2 runs (209 to 223 atoms): 136 to 397 s each on 32 vCPUs (AMD EPYC, Intel Xeon)."]}